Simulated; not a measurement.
{"formula": "C22H26CdCl2N6O12", "space_group": "P-1", "property": "spin–orbit splittings at the band edges", "method": {"name": "r²SCAN with spin–orbit coupling", "program": "dft", "known_error": "In our tests on 11 semiconductors with no atom heavier than tellurium, r²SCAN's split-off energies were typically 5% under the measured ones (in Carrier and Wei, arXiv:cond-mat/0403409), while its gaps are usually too narrow, and its spin splittings have had only one test against measurement (Sakano et al., arXiv:1205.3005)."}, "notes": ["The bands, and so the gap, were made self-consistent with spin–orbit coupling, with no atom moved.", "The crystal has an inversion, which with time reversal keeps every level twofold, so no band's spins are split.", "Coordinates of k are in the reciprocal axes of the conventional cell.", "The remaining notes are on the crystal's structure and ground state.", "In a crystal of molecules, the gap in r²SCAN+rVV10 was typically 35 to 45% narrower than by G₀W₀ in our tests."], "structure": {"cell": {"a": 7.747, "b": 7.715, "c": 11.323, "alpha": 84.46, "beta": 78.94, "gamma": 79.59}, "sites": [["N", "2i", 0.0794, 0.0744, 0.7979], ["N", "2i", 0.2955, 0.4936, 0.8273], ["N", "2i", 0.4667, 0.7466, 0.2125], ["H", "2i", 0.0731, 0.333, 0.051], ["H", "2i", 0.0895, 0.6332, 0.4058], ["H", "2i", 0.1065, 0.6969, 0.1853], ["H", "2i", 0.1337, 0.6298, 0.926], ["H", "2i", 0.1207, 0.1639, 0.4536], ["H", "2i", 0.1617, 0.5957, 0.6882], ["H", "2i", 0.2719, 0.8539, 0.7651], ["H", "2i", 0.2758, 0.9573, 0.3556], ["H", "2i", 0.3393, 0.9021, 0.1011], ["H", "2i", 0.3571, 0.3949, 0.5382], ["H", "2i", 0.3946, 0.9101, 0.9611], ["H", "2i", 0.4357, 0.7737, 0.5735], ["H", "2i", 0.4461, 0.3659, 0.9508], ["Cd", "1a", 0, 0, 0], ["C", "2i", 0.0067, 0.749, 0.3725], ["C", "2i", 0.0183, 0.7837, 0.2488], ["C", "2i", 0.1103, 0.1378, 0.5501], ["C", "2i", 0.1946, 0.9664, 0.7234], ["C", "2i", 0.2178, 0.9921, 0.5978], ["C", "2i", 0.2715, 0.4986, 0.7128], ["C", "2i", 0.3485, 0.8682, 0.5245], ["C", "2i", 0.3637, 0.8642, 0.4042], ["C", "2i", 0.3788, 0.3871, 0.6304], ["C", "2i", 0.4265, 0.3707, 0.8582], ["C", "2i", 0.4873, 0.7386, 0.3289], ["O", "2i", 0.0284, 0.7019, 0.9735], ["O", "2i", 0.1446, 0.1975, 0.2572], ["O", "2i", 0.2496, 0.4251, 0.1238], ["O", "2i", 0.3002, 0.9543, 0.0259], ["O", "2i", 0.3097, 0.3884, 0.3233], ["O", "2i", 0.4546, 0.1792, 0.1824], ["Cl", "2i", 0.2897, 0.2975, 0.222]], "relaxed_in": "r²SCAN+rVV10", "starting_structure": "a measured one from the Crystallography Open Database"}, "values": {"r²SCAN_gap_without_the_coupling_eV": 2.71, "r²SCAN_gap_with_the_coupling_eV": 2.71, "valence_top_at": "near k = (−0.25, 0.38, 0.08)", "conduction_bottom_at": "zone-boundary point k = (0, 0, 0.5)", "valence_spin_splitting_meV": 0, "valence_spin_splitting_coefficient_α_eV_Å": 0, "conduction_spin_splitting_meV": 0, "conduction_spin_splitting_coefficient_α_eV_Å": 0}, "ground_state": {"method": "r²SCAN+rVV10", "program": "dft", "energy_above_hull_meV_per_atom": 456, "magnetic_order": "none"}, "notes_on_the_results": {"notes": ["Without the coupling, neither edge is a threefold level that lies clear of the other bands, so no split-off energy is given.", "The remaining notes are on the crystal's structure and ground state.", "Its volume ends 9% smaller and its cell's b ends 7% shorter than in the measured structure from which it began. The calculation leaves out thermal and zero-point expansion."]}, "run_times": {"this_property": ["r²SCAN single point, 2 runs (69 atoms): 11 s (18 k-points) and 33 s (75 k-points) on 16 vCPUs (AMD EPYC).", "r²SCAN single point with band energies, 2 runs (69 atoms, 18 k-points): 36 s (bands at 52 k-points) and 47 s (bands at 96 k-points) on 16 vCPUs.", "r²SCAN+SOC single point with band energies (69 atoms, 18 k-points, with a search for the band edges over many further k-points): 36 s on 16 vCPUs (AMD EPYC).", "Together these used 43 vCPU-minutes."]}}